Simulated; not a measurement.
{"formula": "RaZrO3", "space_group": "Pm-3m", "property": "refractive index and optical absorption", "method": {"name": "r²SCAN by independent particles, moved to HSE06's gap, without excitons, local fields, phonons or spin–orbit coupling", "program": "dft", "known_error": "In our tests on 54 crystals with direct gaps over 1.2 eV, it missed the refractive index measured below the gap by 3% on average, while Abbe numbers were about a quarter too high, and absorption near the edge was often only half the measured."}, "notes": ["The remaining notes are on the crystal's structure and ground state.", "Nearly all the compounds of Ra from which the hull is built are copies of like elements' compounds, so a missing competing phase is likelier than usual.", "The gap in r²SCAN is typically 20 to 30% too narrow, by our tests."], "caution": "Some of these results are doubtful; see the notes after them.", "structure": {"cell": {"a": 4.245}, "sites": [["Ra", "1a", 0, 0, 0], ["Zr", "1b", 0.5, 0.5, 0.5], ["O", "3c", 0, 0.5, 0.5]], "relaxed_in": "r²SCAN", "starting_structure": "a guess, made by putting other elements into another crystal's structure, with its cell estimated from like compounds, by learned potentials and a fit to DFT's volumes"}, "values": {"refractive_index_at_long_wavelengths": 2.06, "electronic_permittivity": 4.23, "refractive_index_at_589_nm": 2.1, "abbe_number": 37, "onset_of_direct_absorption_at_1_per_μm_eV": 4.87, "onset_above_band_gap_eV": 0.18, "onset_of_direct_absorption_at_10_per_μm_eV": 5.36, "direct_absorption_at_589_nm_per_μm": 0, "efficiency_of_an_ideal_solar_cell_0.5_μm_thick_by_direct_absorption_percent": 0.0}, "ground_state": {"method": "r²SCAN", "program": "dft", "energy_above_hull_meV_per_atom": 0, "magnetic_order": "none"}, "notes_on_the_results": {"notes": ["Every transition is moved up by 0.98 eV, which makes the least direct gap 4.84 eV, as in HSE06. The band gap in HSE06 is 4.69 eV, and without phonons nothing is absorbed between the two.", "The transition across r²SCAN's least direct gap, at Γ, is weak: its Kane energy 2|p|²/m is 0.81 eV, as a mean over polarisations. Several states lie at each end, and the Kane energy is summed over those at one end. The first transition at that point whose mean Kane energy is 1 eV or more lies 0.86 eV higher.", "Up to 12 eV, the mean ε₂, smoothed by 0.1 eV, has peaks of 6.3 at 7.7 eV, 7.8 at 9.7 eV and 5.6 at 11.3 eV.", "Spin–orbit coupling, which is left out, narrows the least direct gap by 0.16 eV, and may move the onsets by as much.", "The onsets share the error of HSE06's gap. In our tests on crystals other than halides to which it gave 4 to 6 eV, HSE06 missed 14 measured band gaps by 0.4 eV on average, nearly always too narrow, and 28 edges of absorption by as much, either way."]}, "run_times": {"this_property": ["HSE06 single point with band energies (5 atoms, 54 k-points, bands at 2 k-points): 7 s on 16 vCPUs (AMD EPYC).", "r²SCAN single point with independent-particle optics, 2 runs (5 atoms, 256 k-points): 4 s (1 k-point for the optics, 20 empty bands) and 16 s (27 empty bands, k·p interpolation between the k-points) on 4 vCPUs (AMD EPYC).", "Together these used 3.2 vCPU-minutes."]}}